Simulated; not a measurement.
{"formula": "LiInCr4O8", "space_group": "F-43m", "property": "effective masses", "method": {"name": "r²SCAN+U without spin–orbit coupling or phonons, as the bare bands' conductivity masses, averaged over each edge's carriers at 300 K", "program": "The DFT code and BoltzTraP2 26.3.1"}, "notes": ["The distance to the next band is the least at one k-point, among the states within 0.1 eV of the edge.", "The masses are averaged over magnetic domains.", "Spin–orbit coupling on its heavy atoms can change the masses markedly.", "The moments are held in their order, which a real crystal may have lost at 300 K. Another order, even of nearly the same energy, can halve or double a heavy mass.", "These masses can depend strongly on the U, and with the same U two codes differed by a quarter in one of our tests. Real carriers in such a crystal may hop as small polarons, which are left out.", "The remaining notes are on the crystal's structure and ground state.", "In our tests on oxides, the gap in r²SCAN with a U missed measured ones by 0.5 eV on average, and was about as often too wide as too narrow.", "r²SCAN+U can choose the wrong magnetic order, or give one to a crystal that really has none."], "caution": "Some of these results are doubtful; see the notes after them.", "structure": {"cell": {"a": 8.432}, "sites": [["Li", "4a", 0, 0, 0], ["In", "4c", 0.25, 0.25, 0.25], ["Cr", "16e", 0.6285, 0.6285, 0.6285], ["O", "16e", 0.3896, 0.3896, 0.3896], ["O", "16e", 0.8623, 0.8623, 0.8623]], "relaxed_in": "r²SCAN+U (U = 1 eV on Cr)", "starting_structure": "a calculated one, made by putting other elements into a structure from the Materials Project or the Crystallography Open Database and relaxing it with the learned potential PET-OMat"}, "values": {"electron_mass_mₑ": 1.1, "electron_density_of_states_mass_mₑ": 1.3, "effective_density_of_conduction_states_at_300_K_per_cm3": 3.5e+19, "distance_to_the_next_conduction_band_of_its_spin_eV": 0.03, "hole_mass_mₑ": 4.2, "hole_density_of_states_mass_mₑ": 5.2, "effective_density_of_valence_states_at_300_K_per_cm3": 3e+20, "distance_to_the_next_valence_band_of_its_spin_eV": 0.0}, "ground_state": {"method": "r²SCAN+U", "program": "dft", "energy_above_hull_meV_per_atom": 0, "magnetic_order": "antiferromagnetic"}, "notes_on_the_results": {"notes": ["The magnetic cell is twice as large as the crystal's primitive cell. That folds the bands, so the next band can be the same one, brought from another wavevector.", "The remaining notes are on the crystal's structure and ground state.", "In its magnetic order, a distortion strains the crystal by up to 0.5% and shifts atoms by up to 0.02 Å, which is averaged out in the structure that is given."], "on_the_method": {"known_error": "We have no test on magnets or on bands as narrow as its holes', whose masses depend strongly on the functional and the U, and whose real carriers often hop as small polarons."}}, "run_times": {"this_property": ["r²SCAN+U single point with band energies, 5 runs (28 atoms, 216 k-points, spin-polarised): from 43 s (bands at 42 k-points) to 4.2 min (bands at 320 k-points) on 16 vCPUs, summing to 10 min.", "BoltzTraP2, band interpolation and Boltzmann transport (28 atoms, 18 bands, 374 irreducible k-points): 6 s on 4 vCPUs (AMD EPYC).", "Together these used 2.7 vCPU-hours."]}}